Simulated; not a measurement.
{"formula": "Sr3Ca3Zn4", "space_group": "Amm2", "property": "Bader charges", "method": {"name": "r²SCAN, with Bader's analysis of the density", "program": "our DFT code", "known_error": "In our tests on over 100 crystals, our DFT code's and VASP's mean charges of an element differed by 0.01 e in the median, and by about 0.3 e at most, in perchlorates, where our DFT code's match a calculation with all the electrons."}, "notes": ["Sites are numbered by element in the order of the structure's list, and are given only where an element's atoms differ by 0.05 e or more.", "A Bader charge is not an oxidation state: in a salt it's usually smaller, and in an alloy it also counts how the atoms share the space.", "Our own script averages the atoms' charges, and gives any maximum of the density on a bond between two like atoms of a non-metal or metalloid to those atoms.", "Electrons between the atoms, as in an electride, count as an atom's unless the density has a maximum there."], "values": {"mean_charges_e": {"Sr": 1.22, "Ca": 0.89, "Zn": -1.58}, "charges_of_unlike_sites_e": {"Ca1": 1.28, "Ca2": 0.69}, "mean_basin_volumes_Å3": {"Sr": 24.1, "Ca": 25.6, "Zn": 42.9}}, "structure": {"cell": {"a": 4.744, "b": 11.632, "c": 11.622}, "sites": [["Sr", "2a", 0, 0, 0], ["Sr", "4d", 0, 0.1735, 0.3313], ["Ca", "2a", 0, 0, 0.6573], ["Ca", "4e", 0.5, 0.2459, 0.5825], ["Zn", "2b", 0.5, 0, 0.2183], ["Zn", "2b", 0.5, 0, 0.4503], ["Zn", "4e", 0.5, 0.1106, 0.8238]], "relaxed_in": "r²SCAN", "starting_structure": "a calculated one from the Alexandria database"}, "ground_state": {"method": "r²SCAN", "program": "our DFT code", "energy_above_hull_meV_per_atom": 39, "magnetic_order": "none"}, "run_times": {"this_property": ["Our DFT code, r²SCAN single point with Bader charges (10 atoms, 288 k-points): 43 s on 4 vCPUs (AMD EPYC)."]}}